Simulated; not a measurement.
{"formula": "Sc4RhBi", "space_group": "P2_1/m", "property": "plasma frequency and Fermi velocity", "method": {"name": "r²SCAN", "program": "The DFT code and BoltzTraP2 26.3.1", "known_error": "In our tests on 28 metals, its plasma frequencies missed the measured ones by 13% in the median and were mostly too high, most of all in the magnets Fe and FeSn, at 1.7 and 2.6 times the measured."}, "notes": ["BoltzTraP2 interpolated the bands from 1632 irreducible k-points. The sums over the Fermi surface are at 300 K, without spin–orbit coupling. The plasma frequency is Drude's, unscreened. All electrons are taken to have one mean free path λ, which isn't calculated. Correlations that make electrons heavier are left out.", "These are the figures of the magnetic order that is given, and can change much with that order.", "The remaining notes are on the crystal's structure and ground state.", "r²SCAN can give a metal moments that are too large, or that the real one lacks, and can choose the wrong order."], "caution": "The crystal's structure or ground state is in some doubt; see the notes after the results.", "values": {"plasma_frequency_eV": 1.63, "rms_fermi_velocity_1e5_m_per_s": 1.88, "resistivity_times_mean_free_path_1e-16_ohm_m2": 37.8, "lowest_plasma_frequency_eV": 1.46, "highest_plasma_frequency_eV": 1.81, "resistivity_times_mean_free_path_along_best_axis_1e-16_ohm_m2": 32.5, "resistivity_times_mean_free_path_along_worst_axis_1e-16_ohm_m2": 44.6, "spin_polarisation_of_current_percent": 20}, "structure": {"cell": {"a": 5.472, "b": 6.132, "c": 8.091, "beta": 99.7}, "sites": [["Sc", "2e", 0.127, 0.25, 0.0496], ["Sc", "2e", 0.815, 0.25, 0.66], ["Sc", "4f", 0.3406, 0.5057, 0.7575], ["Rh", "2e", 0.6296, 0.25, 0.968], ["Bi", "2e", 0.2335, 0.25, 0.4253]], "relaxed_in": "r²SCAN", "starting_structure": "a calculated one from the Alexandria database"}, "ground_state": {"method": "r²SCAN", "program": "dft", "energy_above_hull_meV_per_atom": 77, "magnetic_order": "ferromagnetic", "kind_of_order_is_decided_in_this_method": false}, "notes_on_the_results": {"notes": ["The plasma frequency is 1.81 eV at 12° from the normal to the bc plane, 1.61 along b and 1.46 at 12° from c, with a root mean square of 1.63.", "The resistivity times λ is 32.5 × 10⁻¹⁶ Ω m² at 16° from the normal to the bc plane, 38.1 along b and 44.6 at 16° from c, with a harmonic mean of 37.8.", "The mean plasma frequency is 1.26 eV for the majority spin and 1.04 eV for the minority spin, which add in squares. In these sums the two spins have 0.37 and 0.27 states per eV and atom, with root-mean-square velocities of 1.92 and 1.83 × 10⁵ m/s. With one relaxation time, the current's spin polarisation is 20%, in favour of the majority spin.", "The remaining notes are on the crystal's structure and ground state.", "The magnetic order is undecided, since the lowest states are too close to rank with confidence."]}, "run_times": {"this_property": ["r²SCAN single point with band energies, 9 runs (12 atoms, 336 k-points, spin-polarised): from 55 s (bands at 90 k-points) to 3.5 min (bands at 590 k-points) on 16 vCPUs, summing to 14 min.", "BoltzTraP2, band interpolation and Boltzmann transport, 4 runs (12 atoms, 15 bands): from 4 s (90 irreducible k-points) to 18 s (1,632 irreducible k-points) on 4 vCPUs (AMD EPYC), summing to 32 s.", "Together these used 3.8 vCPU-hours."]}}